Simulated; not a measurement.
{"formula": "TiH2", "space_group": "Fm-3m", "property": "relaxed structure and ground state", "method": {"name": "MS2", "program": "VASP 6.6.1", "in_general": "The crystal is relaxed with density functional theory in VASP, a plane-wave PAW code, using MS2, a meta-GGA functional, with spin. DFT starts from a learned potential's guess (PET-MAD or PET-OMat) where that lies near the starting structure, and from the starting structure too where the guess goes far. A few collinear magnetic orders are tried wherever a moment survives, and the relaxation keeps the starting symmetry unless such an order lowers it. All this is at 0 K, for perfectly ordered crystals, without zero-point energy, spin–orbit coupling, a Hubbard U or long-range dispersion forces. VASP gives the energies, forces and stresses, and our own optimiser moves the atoms and the cell, with the stress corrected for the finite cutoff. In our tests, runs on one structure settled in states up to 0.17 eV per atom apart, and volumes were up to 8% too small.", "caveats": ["In our tests on magnetic metals, MS2's runs in VASP on one structure settled in states up to 0.17 eV per atom apart."]}, "structure": {"cell": {"a": 4.399}, "sites": [["Ti", "4a", 0, 0, 0], ["H", "8c", 0.25, 0.25, 0.25]], "relaxed_in": "MS2", "starting_structure": "a calculated one from the Materials Project", "before_relaxation": {"space_group": "Fm-3m", "cell": {"a": 4.409}, "sites": [["Ti", "4a", 0, 0, 0], ["H", "8c", 0.25, 0.25, 0.25]]}}, "values": {"volume_Å3_per_atom": 7.09, "density_g_per_cm3": 3.89, "formation_energy_eV_per_atom": -0.573, "band_gap_eV": 0.0, "magnetic_order": "ferromagnetic", "net_spin_moment_μB_per_formula_unit": 0.1, "largest_atomic_spin_moment_μB": 0.06}, "measured": ["Measured at an unlisted temperature, in space group I4/mmm: a = 3.193 Å and c = 4.267 Å (Yakel, Acta Crystallographica 11, 46, 1958; COD 2310984). That crystal had deuterium in place of hydrogen. The relaxed volume is 2.2% smaller. The relaxed crystal is more symmetric than the measured one: its cell's shape differs by strains of up to 3.8%."], "notes_on_the_results": {"notes": ["Relaxed TiH₂: space group Fm-3m, 3 atoms in the primitive cell, 7.09 Å³ per atom, 3.89 g/cm³", "Neighbours: Ti has 8 H at 1.90 Å and 12 Ti at 3.11 Å [TiH₈ cube]. H has 4 Ti at 1.90 Å.", "Formation energy: −0.573 eV per atom, from hcp Ti (space group P6_3/mmc) and H₂ molecules.", "Magnetism: undecided, since no order with opposed spins was tried. The results here are for parallel spins, which make it ferromagnetic, with a net moment of 0.10 μB per formula unit (μ₀M = 0.056 T). The moments within atomic spheres, whose radii are about 0.4 of each atom's shortest bond and so grow with it, are Ti 0.06 μB. DFT often gives a metal weak moments that the real one lacks, so these may not be real.", "This is the lowest state found from two collinear starts. On the structure relaxed from parallel spins, rougher runs with fewer k-points give the states these energies in meV per Ti: parallel, 0; no moments, +0.1. With each relaxed and with the full k-points, the best other state lies 0.2 meV per Ti higher.", "Band gap (MS2): none, so it is a metal. The density of states at the Fermi level, averaged over about 0.1 eV, is 0.60 per eV per atom. Its spin polarisation is 9%, in favour of the majority spin."]}, "run_times": {"this_calculation": ["The learned potential PET-MAD, first guess at the structure, which DFT may not use (3 atoms): 11 s on 4 vCPUs (AMD EPYC).", "VASP, MS2 single point, 3 runs (3 atoms, light settings): from 19 s (6×6×6 k-mesh, spin-polarised) to 41 s (10×10×10 k-mesh, spin-polarised) on 4 vCPUs, summing to 79 s.", "The learned potential PET-OMat, finite-difference Hessian to precondition DFT's relaxation, 3 runs (3 atoms): 8 to 10 s each on 4 vCPUs, summing to 26 s.", "VASP, MS2 relaxation, 3 runs (3 atoms): from 57 s (10×10×10 k-mesh, spin-polarised, 2 steps) to 3.7 min (17×17×17 k-mesh, spin-polarised, 3 steps) on 4 vCPUs, summing to 5.7 min.", "VASP, MS2 single point with band energies (3 atoms, 17×17×17 k-mesh, bands at 177 k-points, spin-polarised): 94 s on 4 vCPUs (Intel Xeon).", "Together these used 37 vCPU-minutes."]}}